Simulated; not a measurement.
{"formula": "K3Bi3NpS8", "space_group": "R-3m", "property": "refractive index and optical absorption", "method": {"name": "r²SCAN+rVV10 by independent particles, moved to HSE06's gap, without excitons, local fields, phonons or spin–orbit coupling", "program": "dft", "known_error": "We have no test on magnets, and in our tests on 54 other crystals with direct gaps over 1.2 eV, it missed the refractive index measured below the gap by 3% on average."}, "notes": ["In a magnet one shift for all transitions is crude, and those within an ion's own shell, which colour many such crystals, are missing. With Bi and Np, spin–orbit coupling could lower the edge by anything from almost nothing to about 1.2 eV, and no value from this spectrum is corrected for that. If p, d or f levels of Bi and Np form a band edge, spin–orbit coupling mixes them, which can brighten a weak or forbidden transition, though not one that parity forbids, and can shrink the spread between polarisations. r²SCAN+rVV10 misplaces the f levels of Np, so the transitions from or to them are unreliable.", "Spin–orbit coupling, which is left out, splits a partly filled f shell, and may change the gap and this spectrum markedly.", "The onsets share the error of HSE06's gap. We have no test on such magnets, and in our tests on four magnetic dioxides of actinides HSE06 missed the measured gap by 0.3 eV on average.", "The remaining notes are on the crystal's structure and ground state.", "A partly filled 5f shell has several states in r²SCAN, and a calculation can end in one that is up to 0.1 eV per atom above the lowest, with another gap and another ranking of the magnetic orders.", "The ground state's moments on neptunium are the spins alone, without the orbital moments that spin–orbit coupling brings. The real moments on neptunium, and their order, may be quite different, or they may vanish.", "r²SCAN puts the filled 5f levels of neptunium too high and the empty ones too low, so the real gap may be much wider than r²SCAN's.", "With spin–orbit coupling a gap in r²SCAN+rVV10 is usually too narrow, so it needn't be nearer the real one than the gap without.", "r²SCAN+rVV10 can choose the wrong magnetic order, or give one to a crystal that really has none."], "caution": "Some of these results are doubtful; see the notes after them.", "values": {"refractive_index_at_long_wavelengths": 2.48, "electronic_permittivity": 6.15, "refractive_index_at_589_nm": 2.64, "refractive_index_at_589_nm_by_polarisation": {"across c": 2.75, "along c": 2.42}, "birefringence_at_long_wavelengths": 0.255, "birefringence_at_589_nm": 0.326, "abbe_number": null, "onset_of_direct_absorption_at_1_per_μm_eV": 3.21, "onset_above_band_gap_eV": 0.87, "onset_of_direct_absorption_at_10_per_μm_eV": 3.75, "direct_absorption_at_589_nm_per_μm": 0, "efficiency_of_an_ideal_solar_cell_0.5_μm_thick_by_direct_absorption_percent": 2.7}, "structure": {"cell": {"a": 8.14, "c": 22.256}, "sites": [["K", "9d", 0.5, 0, 0.5], ["Bi", "9e", 0.5, 0, 0], ["Np", "3a", 0, 0, 0], ["S", "6c", 0, 0, 0.2622], ["S", "18h", 0.1599, 0.8401, 0.0675]], "relaxed_in": "r²SCAN+rVV10", "starting_structure": "a calculated one from the Alexandria database"}, "ground_state": {"method": "r²SCAN+rVV10", "program": "dft", "energy_above_hull_meV_per_atom": 2, "magnetic_order": "antiferromagnetic"}, "notes_on_the_results": {"notes": ["Every transition is moved up by 0.97 eV, which makes the least direct gap 2.48 eV, as in HSE06. The band gap in HSE06 is 2.35 eV, and without phonons nothing is absorbed between the two.", "The transition across r²SCAN+rVV10's least direct gap is forbidden or nearly so: its Kane energy 2|p|²/m is under 0.01 eV. The first transition at that point whose mean Kane energy is 1 eV or more lies 1.68 eV higher.", "Direct absorption that is under 1 per μm, but can still matter in a thick piece, begins at the least direct gap of 2.48 eV.", "Some polarisation reaches 1 per μm at 2.87 eV, but from 2.92 to 3.17 eV none does, and only at 3.49 eV do they all. By axis, it is first reached at 3.19 eV across c and 3.49 eV along c. In between, the strongest absorption falls back to 0.10 per μm, at 3.06 eV.", "Up to 9 eV, the mean ε₂, smoothed by 0.1 eV, has peaks of 14 at 4.8 eV and 3.4 at 7.7 eV.", "The mean index rises by 0.1395 from 656 to 486 nm, for an Abbe number of 11.8, which doesn't count, since the crystal absorbs at or near those wavelengths.", "Sunlight (AM1.5G) offers 8.3 mA/cm² above the band gap of 2.35 eV, of which a film 500 nm thick on a mirror, with no reflection at its front, absorbs 1.5 by direct transitions. With only the radiative loss of a perfect absorber with that gap, a film's efficiency would be 2.7%.", "The order of its spins splits polarisations that the given structure makes alike, so the spread of the onsets is unsure, and the birefringence may owe something to that order.", "A weaker band lies below the main absorption, and the onset at 1 per μm may be either's.", "The remaining notes are on the crystal's structure and ground state.", "The ground state's band edges weren't searched for again with spin–orbit coupling, so its gap with that may be too wide."]}, "run_times": {"this_property": ["HSE06 single point with band energies, 2 runs (30 atoms, 15 k-points, bands at 5 k-points, spin-polarised): 12 to 13 min each on 32 vCPUs (Intel Xeon).", "PBEsol+U single point, 2 runs (30 atoms, 3 k-points, spin-polarised): 29 to 54 s each on 4 vCPUs (Intel Xeon).", "PBEsol+U search for the lowest filling of the orbitals (30 atoms, 3 k-points, spin-polarised, light settings): 5.8 min on 4 vCPUs (Intel Xeon).", "r²SCAN+rVV10 single point with independent-particle optics, 2 runs (30 atoms, 64 k-points, spin-polarised): 94 s (1 k-point for the optics, 79 empty bands) and 53 min (174 empty bands, k·p interpolation between the k-points) on 16 vCPUs.", "Together these used 29 vCPU-hours."]}}